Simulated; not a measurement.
{"formula": "MgTa2Pt9", "space_group": "P4/mmm", "property": "plasma frequency and Fermi velocity", "method": {"name": "r²SCAN", "program": "The DFT code and BoltzTraP2 26.3.1", "known_error": "In our tests on 28 metals, its plasma frequencies missed the measured ones by 13% in the median and were mostly too high, most of all in the magnets Fe and FeSn, at 1.7 and 2.6 times the measured."}, "notes": ["BoltzTraP2 interpolated the bands from 702 irreducible k-points. The sums over the Fermi surface are at 300 K, without spin–orbit coupling. The plasma frequency is Drude's, unscreened. All electrons are taken to have one mean free path λ, which isn't calculated. Correlations that make electrons heavier are left out."], "structure": {"cell": {"a": 3.966, "c": 11.842}, "sites": [["Mg", "1a", 0, 0, 0], ["Ta", "2g", 0, 0, 0.3255], ["Pt", "1c", 0.5, 0.5, 0], ["Pt", "2e", 0, 0.5, 0.5], ["Pt", "2h", 0.5, 0.5, 0.336], ["Pt", "4i", 0, 0.5, 0.1715]], "relaxed_in": "r²SCAN", "starting_structure": "a calculated one from the Alexandria database"}, "values": {"plasma_frequency_eV": 2.03, "rms_fermi_velocity_1e5_m_per_s": 5.9, "resistivity_times_mean_free_path_1e-16_ohm_m2": 79.4, "lowest_plasma_frequency_eV": 2.01, "highest_plasma_frequency_eV": 2.08, "resistivity_times_mean_free_path_along_best_axis_1e-16_ohm_m2": 69.1, "resistivity_times_mean_free_path_along_worst_axis_1e-16_ohm_m2": 85.8}, "ground_state": {"method": "r²SCAN", "program": "dft", "energy_above_hull_meV_per_atom": 16, "magnetic_order": "none"}, "notes_on_the_results": {"notes": ["The plasma frequency is 2.01 eV in the ab plane and 2.08 along c, with a root mean square of 2.03. On their own k-mesh, these sums have 0.070 states per eV and atom at the Fermi level.", "The resistivity times λ is 85.8 × 10⁻¹⁶ Ω m² in the ab plane and 69.1 along c, with a harmonic mean of 79.4."]}, "run_times": {"this_property": ["r²SCAN single point with band energies (12 atoms, 256 k-points, bands at 56 k-points): 21 s on 4 vCPUs (AMD EPYC).", "r²SCAN single point with band energies, 6 runs (12 atoms, 256 k-points): from 11 s (bands at 126 k-points) to 30 s (bands at 320 k-points) on 16 vCPUs (AMD EPYC), summing to 2.1 min.", "BoltzTraP2, band interpolation and Boltzmann transport, 4 runs (12 atoms, 10 bands): from 6 s (56 irreducible k-points) to 11 s (702 irreducible k-points) on 4 vCPUs (AMD EPYC), summing to 31 s.", "Together these used 38 vCPU-minutes."]}}